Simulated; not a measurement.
{"molecule": "Ir(OH)3", "what": "The cross section and rate for the ionisation of trihydroxoiridium by electrons, with its polarisability, in the gas", "formula": "H3IrO3", "ligands": {"OH": "hydroxo"}, "about": "Each species is calculated as one molecule in vacuum, in its lowest form found. Molecules are chosen to fill series, and some have never been made.", "series": ["The ions of M(OH)3, in the gas", "The ions of IrX3, in the gas", "The ions of IrF₃₋ₙ(OH)ₙ, in the gas", "The ions of IrCl₃₋ₙ(OH)ₙ, in the gas", "The ions of Ir(OH)ₙ, in the gas"], "method": {"structure": "The lowest form found of the neutral, a singlet, from starts that the learned potential OrbMol-v2 proposed. It was relaxed in ωB97X-D3(BJ), in PySCF.", "cross_section": "The binary-encounter-Bethe (BEB) model of Kim and Rudd (Phys. Rev. A 50, 3954), a formula with no fitted constant, on the binding and kinetic energies of Hartree–Fock orbitals from PySCF 2.15.1. Those are in def2-TZVP. The level with the largest share (99%) of the orbital that ωB97X-D3(BJ)'s ion lacks is moved to ωB97M-V's vertical ionisation energy, as is any that lies above that, and the others keep Hartree–Fock's energies, which are often too deep. The rates depend strongly on those levels, so they're rougher than the peak. It's the total over all the ions that a collision gives, but leaves out excitation followed by autoionisation. Orbitals of like energies are listed together. Atoms beyond Ne have that basis uncontracted, and SBKJC core potentials, after Huo and Kim (Chem. Phys. Lett. 319, 576). Ionisation from those cores is left out.", "on_G₀W₀'s_levels": "The same sum, on ωB97X-D3(BJ)'s orbitals in that basis, with their binding energies from PySCF's G₀W₀ (density-fitted, by analytic continuation), and with no level moved. Each estimates a band of the photoelectron spectrum, without spin–orbit coupling, though beyond about 20 eV a real band often breaks up into satellites. Levels that DFT puts deeper than 40 eV only keep DFT's energies, and are marked so. A level's make-up is Löwdin's, in the free atoms' orbitals.", "dipole_and_polarisability": "ωB97M-V without its VV10 term, in PySCF, with all electrons in x2c-TZVPPall and diffuse functions. The polarisability is the electronic part alone, from the dipole in small static fields."}, "checks_against_measurements": ["On 1 measured peak cross section of a transition metal's compound, BEB on Hartree–Fock's levels is off by 0.30 Å² (2.0%), but that is too few to judge. BEB on G₀W₀'s levels is off by 9.7%.", "The rates, and the cross sections away from the peak, aren't checked.", "On 23 measured first photoelectron bands of transition metals' compounds (mostly closed shells), G₀W₀ is off by a mean of 0.25 eV (2.6%) and at most 0.7 eV, which passes the limit of 5% that was set beforehand. Their deeper levels aren't checked.", "On 16 measured polarisabilities (of hydrides, halides, three metallocenes and OsO4), ωB97M-V is off by a mean of 0.31 Å³ (3.6%), which passes the limit of 6% that was set beforehand, as do its trends. It had no case like this one, so this counts as unchecked."], "vertical_ionisation_energy_eV": {"ωB97M-V": 8.92, "PBE0-D3(BJ)": 8.8, "r²SCAN-D4": 8.67, "B2GP-PLYP-D3(BJ)": 8.87, "CCSD(T)": 8.96}, "Hartree–Fock_orbitals_[binding_eV,kinetic_eV,electrons]": [[10.2, 48.2, 2, "moved to the ionisation energy"], [11.3, 67.3, 4], [13.8, 61.4, 2], [14.5, 58.4, 4], [15.8, 60.5, 2], [16.5, 57.8, 4], [19.4, 52.7, 6], [36.4, 74.4, 6], [68.4, 60.3, 6], [116.0, 45.9, 2], [560.5, 794.5, 6]], "BEB_cross_section_Å²": {"10 eV": 0.143, "12 eV": 0.496, "15 eV": 1.31, "20 eV": 3.2, "30 eV": 6.44, "50 eV": 9.4, "70 eV": 10.4, "100 eV": 10.5, "200 eV": 8.98, "500 eV": 5.6, "1000 eV": 3.48}, "its_peak": {"eV": 90, "Å²": 10.6}, "BEB_rate_coefficient_for_Maxwellian_electrons_m³_per_s": {"kT = 2 eV": {"value": 2.6e-16, "with_the_methods'_highest_and_lowest_ionisation_energies": [2.6e-16, 3e-16]}, "kT = 3 eV": {"value": 1.9e-15, "with_the_methods'_highest_and_lowest_ionisation_energies": [1.9e-15, 2.1e-15]}, "kT = 5 eV": {"value": 1.2e-14, "with_the_methods'_highest_and_lowest_ionisation_energies": [1.2e-14, 1.3e-14]}, "kT = 10 eV": {"value": 6.5e-14, "with_the_methods'_highest_and_lowest_ionisation_energies": [6.5e-14, 6.7e-14]}}, "on_G₀W₀'s_levels": {"G₀W₀_levels_[binding_eV,kinetic_eV,electrons,make-up]": [[8.8, 45.9, 2, "70% Ir 5d, 25% Ir 6s"], [9.0, 66.2, 4, "81% Ir 5d"], [12.2, 63.7, 2, "99% O 2p"], [12.8, 59.8, 4, "92% O 2p"], [13.9, 61.8, 2, "85% O 2p"], [14.6, 58.2, 4, "67% O 2p, 27% Ir 5d"], [17.6, 54.6, 6, "66% O 2p"], [31.2, 75.3, 6, "75% O 2s"], [59.3, 60.8, 2, "100% Ir 5p", "DFT's"], [61.5, 60.5, 4, "98% Ir 5p", "DFT's"], [104.0, 46.9, 2, "98% Ir 5s", "DFT's"], [524.1, 793.9, 6, "100% O 1s", "DFT's"]], "BEB_cross_section_Å²": {"10 eV": 0.38, "12 eV": 1.1, "15 eV": 2.47, "20 eV": 5.08, "30 eV": 8.77, "50 eV": 12.0, "70 eV": 12.9, "100 eV": 12.9, "200 eV": 10.7, "500 eV": 6.6, "1000 eV": 4.07}, "its_peak": {"eV": 83, "Å²": 13.0}, "BEB_rate_coefficient_for_Maxwellian_electrons_m³_per_s": {"kT = 2 eV": 5.4e-16, "kT = 3 eV": 3.6e-15, "kT = 5 eV": 2e-14, "kT = 10 eV": 9.3e-14}, "agreement": "Its first level, at 8.76 eV, is 5% below ωB97M-V's vertical ionisation energy without its spin–orbit shift. Its peak is 23% above that on Hartree–Fock's levels, and its rate at kT = 3 eV is 84% above theirs."}, "in_ωB97M-V": {"dipole_moment_D": 3.68, "mean_polarisability_Å³": 7.93}, "atoms_in_ωB97X-D3(BJ)_Å": "Ir 0.000 0.000 0.000; O 1.315 0.932 -0.878; H 1.143 1.884 -0.842; O 0.172 -0.355 1.793; H -0.212 0.360 2.321; O -1.493 -0.561 -0.909; H -2.186 0.115 -0.881", "run_times": ["ωB97X-D3(BJ) relaxations of a neutral species, with its vibrations, and its single points in four functionals and with spin–orbit coupling, and its ions at that structure, its Hartree–Fock orbitals and its dipole in small fields, in PySCF (7 atoms): 1,241 s on 4 vCPUs (Intel Xeon).", "ωB97X-D3(BJ) single points of a neutral and its cation, with the neutral's Hartree–Fock orbitals and G0W0 levels, in PySCF (7 atoms): 19 s on 4 vCPUs (AMD EPYC)."]}